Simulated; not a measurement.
{"formula": "Bi2O3", "space_group": "P1", "property": "orbital make-up of the electronic states", "method": {"name": "r²SCAN, with Löwdin's projections of the states", "program": "our DFT code", "known_error": "In our tests on 61 crystals, our DFT code and VASP agreed within 0.05 eV on a centre and 1 point on a share nine times in ten, but another choice of orbitals often changes a share by 10 to 60% of itself, and typically moves a centre by 0.1 eV, or by 0.3 for an early metal's d and 0.7 for a metal's p."}, "notes": ["Our DFT code projects the states on free atoms' orbitals, made orthogonal by Löwdin's method, and our own script averages over energy, so counts and shares are approximate.", "A shell's centre is the mean energy of the middle 80% of its filled states, over all its element's atoms, and its marks are the means around their 10% and 90% points. Its count includes its share of the bonds, so a formally empty shell has one too.", "What a shell has below the lowest energy that is counted, as in the 2s bands of N, O and F, is left out, so its count can be short.", "Energies are from the valence-band top, and states are counted down to −12 eV, or −17 for Bi 6s. A shell may have gaps between its marks, so its centre is a mean and needn't be a level. Weight in a distant band can pull a mark far out, and the centre too.", "The shares of the highest filled and the lowest empty state are means over any states that are degenerate with them. Those within 0.3 eV can differ, since a flatter band nearby can outweigh that state.", "The rest of the states lies in shells that aren't named, such as most elements' outer s, or in no orbital, as between the atoms.", "These states are calculated without spin–orbit coupling, which would split Bi 6p.", "The remaining notes are on the crystal's structure and ground state.", "With spin–orbit coupling a gap in r²SCAN is usually too narrow, so it needn't be nearer the real one than the gap without."], "structure": {"cell": {"a": 7.165, "b": 7.525, "c": 7.551, "alpha": 65.29, "beta": 89.68, "gamma": 71.59}, "sites": [["Bi", "1a", 0, 0, 0], ["Bi", "1a", -0.0019, 0.0253, 0.4974], ["Bi", "1a", 0.0115, 0.4973, 0.0149], ["Bi", "1a", 0.4852, 0.071, 0.212], ["Bi", "1a", 0.4893, 0.5371, 0.2527], ["Bi", "1a", 0.508, 0.9629, 0.7913], ["Bi", "1a", 0.5071, 0.5053, 0.7487], ["Bi", "1a", 0.9965, 0.5371, 0.5259], ["O", "1a", 0.0101, 0.8626, 0.3144], ["O", "1a", 0.1405, 0.1905, 0.2673], ["O", "1a", 0.315, 0.8305, 0.6729], ["O", "1a", 0.3257, 0.4241, 0.593], ["O", "1a", 0.3335, 0.9748, 0.0143], ["O", "1a", 0.3386, 0.3949, 0.0014], ["O", "1a", 0.6512, 0.6066, 0.4304], ["O", "1a", 0.6522, 0.6433, 0.0012], ["O", "1a", 0.6726, 0.0823, 0.9727], ["O", "1a", 0.6757, 0.227, 0.3258], ["O", "1a", 0.9298, 0.7175, 0.6805], ["O", "1a", 0.9528, 0.3237, 0.8712]], "relaxed_in": "r²SCAN", "starting_structure": "a calculated one from the Alexandria database"}, "values": {"filled_shells": {"Bi 6s": {"electrons_per_atom": 1.7, "centre_eV": -8.42, "lower_mark_eV": -10.4, "upper_mark_eV": -1.2}, "Bi 6p": {"electrons_per_atom": 1.4, "centre_eV": -3.54, "lower_mark_eV": -5.2, "upper_mark_eV": -1.1}, "O 2p": {"electrons_per_atom": 5.0, "centre_eV": -2.56, "lower_mark_eV": -5.8, "upper_mark_eV": -0.7}}, "shares_within_0.3_eV_of_the_valence_band_top_percent": {"O 2p": 72, "Bi 6s": 16, "Bi 6p": 9, "the rest": 3}, "shares_within_0.3_eV_of_the_conduction_band_bottom_percent": {"Bi 6p": 62, "O 2p": 17, "Bi 6s": 5, "the rest": 16}, "shares_of_the_highest_filled_state_percent": {"O 2p": 70, "Bi 6s": 17, "Bi 6p": 10, "the rest": 3}, "shares_of_the_lowest_empty_state_percent": {"Bi 6p": 62, "O 2p": 16, "Bi 6s": 5, "the rest": 17}}, "ground_state": {"method": "r²SCAN", "program": "our DFT code", "energy_above_hull_meV_per_atom": 51, "magnetic_order": "none"}, "notes_on_the_results": {"notes": ["The remaining notes are on the crystal's structure and ground state.", "The crystal lies 51 meV per atom above another structure of this formula, a measured one (COD 1526458) in space group P2_1/c.", "Without spin–orbit coupling, a wide gap in r²SCAN of an oxide of Bi is typically within about 10% of the measured edge of absorption."]}, "run_times": {"this_property": ["Our DFT code, r²SCAN single point with density of states (20 atoms, 4×4×4 k-mesh, 648-point k-mesh for the density of states): 2.5 min on 16 vCPUs (AMD EPYC)."]}}